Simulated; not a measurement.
{"step": "CH3CH* + O* → CH3C* + OH*", "face": "Rh(211)", "about": "Part of a network of reactions for the thermal atomic layer deposition of Rh on itself. The slab was cut from the crystal at rev-vdW-DF2's lattice (a = 3.811 Å), and is 8.4 Å thick, with its lowest 50% of atoms held. It has (111) terraces three atoms wide, between (100) steps. In rev-vdW-DF2's tests of this slab with Cl, CO and an adatom, a finer k-mesh than the energies' moved an energy of adsorption by up to 0.02 eV (1.3%), a wider cell (where the site was the same) by 0.006 eV (0.4%), and more held layers by 0.03 eV (1.7%), where the percentages are of those energies' mean size. The clean slab has no moment in rev-vdW-DF2, but r²SCAN+rVV10 has a magnetic state that is 2 meV an atom lower, which isn't used.", "method": "Plane-wave PAW DFT in our DFT code. rev-vdW-DF2 made the structures and vibrations, from starts that learned potentials proposed, and r²SCAN+rVV10, optB88-vdW and RPBE are single points on those structures. optB88-vdW is close kin to rev-vdW-DF2, so their agreement shows little, and RPBE has no dispersion, so it binds large fragments too weakly. A star marks what is adsorbed. Each fragment is alone in its cell on a clean face, where a film that grows is crowded and rough. Energies are electronic, with no zero-point energy unless they say so. The slab is Rh72, with its lowest 36 atoms held, in a cell of 1.07 nm² by 25 Å, with a dipole correction. Its k-mesh is 2×2 shifted for structures and 3×3 for energies, which are extrapolated from a Gaussian smearing of 0.2 eV. Each energy had a search for lower electronic states. rev-vdW-DF2's also tested for a magnet, and the other methods have spin only where it found one. Wavenumbers are with the slab held still, so by the reduced mass the stretch of a bond to one of its atoms is too low, by up to about half where that atom is much the lighter. Reactants and products are each at their lowest found, and apart, from runs that aren't among those timed here. Atoms count as bonded within 1.22 times the sum of their covalent radii plus 0.1 Å, and hollows of different stacking aren't told apart.", "search": "The learned potential PET-MAD began 18 scans and 40 guesses with the bonds half made, and refined the lowest, which it also tried at 24 other places. Another learned potential climbed from 32 copies of the lowest tops. DFT tried 2 of the lowest paths, and a lower one may exist. Moves between sites and conformers are taken to be faster than the step. One calculator jumped between all these structures, which is the likely cause of any warning on its trajectory's energy.", "known_errors": ["Against 15 barriers of small molecules on Ru, Rh, Ir and NiAl, derived from measurements (three are those of functionals that match molecular beams, one of them RPBE), the mean absolute error was 0.41 eV (46% of the mean size) in rev-vdW-DF2, 0.50 (55%) in r²SCAN+rVV10, 0.35 (39%) in optB88-vdW and 0.16 (18%) in RPBE. On average rev-vdW-DF2 put the 7 from the gas 0.56 eV (77%) too low, the 5 splittings on the surface 0.29 eV (31%) too low and the 3 recombinations 0.28 eV (22%) too high. In rev-vdW-DF2, 29 differences between them of over 0.2 eV (0.87 on average) were 58% off, and 86% had the right sign. So rev-vdW-DF2 missed our pass mark (0.2 eV and 25%, with differences under 50% off and 85% right in sign). RPBE met it. Trends between faces are barely tested. No measured case had a halogen, a precursor or a large ligand, or was on Mo or a silicide.", "A random 162 steps were searched again on PET-MAD alone, about three times as hard and from another seed. In rev-vdW-DF2 its top was over 0.1 eV lower (about 14% of a typical barrier) in 24, and that much higher in 11. Only 10 of the lower ones were converged saddles that lead to the products, and those were at most 0.5 eV lower.", "As a test of the program alone, VASP made r²SCAN+rVV10 single points on the same structures for 1099 steps of smaller fragments without spin. Its barriers differed from our DFT code's by a mean 0.004 eV (0.6% of their mean size), and by at most 0.03."], "outcome": "The top is a saddle that was converged on DFT's forces, with a negative curvature along its mode. DFT relaxations from its two sides gave the structures before and after it. Those could stop at 0.05 eV/Å, so either may be a shelf and no true minimum.", "top_above_the_reactants_eV": {"rev-vdW-DF2": 1.2, "r²SCAN+rVV10": 1.13, "optB88-vdW": 1.3, "RPBE": 1.46, "range": "0.33 eV, 26% of their mean size (0.17 eV without RPBE)"}, "reaction_energy_eV": {"rev-vdW-DF2": -0.7, "r²SCAN+rVV10": -0.82, "optB88-vdW": -0.62, "RPBE": -0.61, "range": "0.21 eV, 31% of their mean size (0.20 eV without RPBE)", "signs": "agree"}, "rates": {"about": "By transition-state theory, at kT/h over the highest in free energy of the top and the two sides, with no tunnelling, diffusion or count of equivalent paths. Where two fragments meet, a constant is per site, and is to be multiplied by both coverages. The adsorbate's atoms vibrate harmonically on a rigid slab, with imaginary modes and those under 50 cm⁻¹ raised to that, which understates the entropy of what is loosely bound.", "°C": [200, 300, 400], "forward": {"rev-vdW-DF2_zero_point_change_to_the_top_eV": -0.15, "rev-vdW-DF2_prefactor_over_the_top_at_300_°C_per_s": "4.3e+12", "log10_rate_constant_per_s": {"rev-vdW-DF2": [1.4, 3.4, 4.8], "r²SCAN+rVV10": [2.1, 4.0, 5.3], "optB88-vdW": [0.3, 2.5, 4.1], "RPBE": [-1.4, 1.1, 2.9], "range": [3.5, 2.9, 2.4], "range_without_RPBE": [1.8, 1.5, 1.2]}}, "backward": {"rev-vdW-DF2_zero_point_change_to_the_top_eV": -0.17, "rev-vdW-DF2_prefactor_over_the_top_at_300_°C_per_s": "4.1e+12", "log10_rate_constant_per_s": {"rev-vdW-DF2": [-5.8, -2.6, -0.3], "r²SCAN+rVV10": [-6.3, -3.0, -0.7], "optB88-vdW": [-6.1, -2.8, -0.5], "RPBE": [-7.7, -4.1, -1.6], "range": [1.9, 1.5, 1.3], "range_without_RPBE": [0.5, 0.4, 0.4]}}}, "in_rev-vdW-DF2": {"apart": {"CH3CH*": "C to 2 Rh", "O*": "O to 2 Rh", "CH3C*": "C to 3 Rh", "OH*": "O to 2 Rh"}, "along_the_path": {"before": {"eV_against_the_top_on_the_structures_mesh": -0.72, "parting_C1–H2_Å": 1.11, "forming_H2–O7_Å": 2.43, "bonded": "C to 2 Rh; O to 3 Rh"}, "top": {"eV_against_the_top_on_the_structures_mesh": 0.0, "parting_C1–H2_Å": 1.41, "forming_H2–O7_Å": 1.23, "bonded": "C to 2 Rh; O to 3 Rh"}, "after": {"eV_against_the_top_on_the_structures_mesh": -0.76, "parting_C1–H2_Å": 3.42, "forming_H2–O7_Å": 0.98, "bonded": "C to 3 Rh; O to 3 Rh"}}, "at_the_top": {"bonds_to_the_slab_Å": {"C1–Rh(s)": [1.94, 1.94], "O7–Rh(s)": [2.03, 2.08, 2.09]}, "own_bonds_Å": {"C1–C3": 1.49, "C3–H4": 1.1, "C3–H5": 1.1, "C3–H6": 1.1, "H2–O7": 1.23}, "bader_charge_e": -0.74, "bader_charges_e": {"C1": -0.4, "H2": 0.41, "C3": 0.02, "H4": 0.04, "H5": 0.03, "H6": 0.03, "O7": -0.88}, "work_function_eV": {"clean": 5.15, "with_it": 4.71}, "d_band_centre_of_the_bonded_atoms_when_clean_eV": -1.76, "largest_move_of_a_slab_atom_Å": 0.13, "wavenumbers_cm-1": "1377i 90 106 133 302 302 372 434 443 561 754 902 945 1089 1148 1321 1392 1398 2909 2971 2981", "structure_Å": "C1 0.00 0.00 1.41; H2 0.83 1.02 0.89; C3 -0.09 -0.12 2.89; H4 -0.75 -0.96 3.17; H5 0.90 -0.29 3.33; H6 -0.51 0.81 3.33; O7 1.46 1.79 0.18; Rh(s) -1.35 0.50 0.10; Rh(s) 0.76 -1.22 0.10; Rh(s) 0.10 2.32 -1.31; Rh(s) 2.25 0.56 -1.31; Rh(s) 2.64 3.23 -0.65"}}, "run_times": ["a search for a fragment's poses with the learned potential PET-MAD (78 atoms): 137 s on 16 vCPUs (AMD EPYC).", "a search for a step's saddles with the learned potential PET-MAD (79 atoms): 1,708 s on 16 vCPUs (Intel Xeon).", "rev-vdW-DF2 search for a saddle and its ends in our DFT code, with the learned potential PET-MAD choosing the steps (79 atoms): 1,029 s on 16 vCPUs (AMD EPYC).", "rev-vdW-DF2 relaxation of a slab in our DFT code (72 atoms): 34 s on 16 vCPUs (AMD EPYC).", "rev-vdW-DF2 single point on a slab in our DFT code, with a search for lower electronic states, 3 runs (72 to 79 atoms): 25 to 1,366 s each on 16 vCPUs (AMD EPYC, Intel Xeon).", "r²SCAN+rVV10 single point on a slab in our DFT code, with a search for lower electronic states, 2 runs (72 to 79 atoms): 122 to 310 s each on 16 vCPUs (AMD EPYC, Intel Xeon).", "optB88-vdW single point on a slab in our DFT code, with a search for lower electronic states, 2 runs (72 to 79 atoms): 38 to 69 s each on 16 vCPUs (AMD EPYC).", "RPBE single point on a slab in our DFT code, with a search for lower electronic states, 2 runs (72 to 79 atoms): 29 to 97 s each on 16 vCPUs (AMD EPYC, Intel Xeon).", "searches for saddles and their ends with a learned potential, and not DFT (79 atoms): 24 s on one shared H100.", "rev-vdW-DF2 force constants of an adsorbate by finite differences in our DFT code, 2 runs (79 atoms): 374 to 1,069 s each on 16 vCPUs (AMD EPYC, Intel Xeon)."]}